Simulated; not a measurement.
{"formula": "Mn2Sb3Te", "space_group": "Pm", "property": "surface energy and work function", "of": {"face": "(1 0 1)", "terminations": ["half a plane of Te, with Sb at 1.13 Å beneath it as cut", "half a plane of Te, with Sb at 0.59 Å beneath it as cut"]}, "method": {"name": "r²SCAN on a slab", "program": "dft", "known_error": "In our r²SCAN tests on four faces of Fe and Ni, work functions were 0.25 to 1.0 eV too low, and Fe's mean surface energy matched measurement; other magnets' are untested."}, "notes": ["The slab was started in the crystal's magnetic order, and no other was tried at the face.", "The surface stress is rough: in our test on one face of a metal, it went from 0.8 to 1.9 N/m with the mesh and the thickness.", "The moments are sizes, for each element's outermost atoms, however deep those lie. Each is within a sphere whose radius is about 0.4 of its atom's shortest bond, so a change in that bond at the face changes the value by that alone.", "The cut leaves half of one plane on each side, and a face that ends in a whole plane can have very different values.", "The cut breaks 4.3 Mn–Te (2.75 to 2.76 Å), 2.9 Mn–Sb (2.75 Å), 2.9 Sb–Sb (2.83 Å) and 1.4 Sb–Te (2.90 Å) bonds per nm², for the two new faces together.", "The slab's two sides differ, so its energy and stress are their means, and any pair of numbers is in the order of the terminations.", "The slab is bare and stoichiometric. A learned potential (PET-OMat) chose its cut and starting positions, from which r²SCAN relaxed it, with its middle held. A reconstruction may have been missed, and no other thickness was tried.", "The values leave out spin–orbit coupling.", "The remaining notes are on the crystal's structure and ground state.", "r²SCAN can give a metal moments that are too large, or that the real one lacks, and can choose the wrong order.", "r²SCAN's large moments on Mn made several metals' volumes over 5% too large in our tests."], "caution": "Some of these results are doubtful; see the notes after them.", "values": {"mean_surface_energy_J_per_m2": 0.73, "work_function_eV": [4.76, 4.8], "mean_tensile_surface_stress_averaged_over_directions_N_per_m": 0.9, "outer_atoms_move_out_from_slab_middle_A": [{"Te": -0.15}, {"Te": -0.17}], "moment_within_spheres_of_topmost_atoms_μB": [{"Mn": {"least": 3.58, "greatest": 4.11}}, {"Mn": {"least": 3.33, "greatest": 3.92}}], "their_moment_within_spheres_in_the_crystal_μB": [{"Mn": 3.77}, {"Mn": 3.77}]}, "structure": {"cell": {"a": 5.606, "b": 3.991, "c": 6.818, "beta": 89.47}, "sites": [["Mn", "1a", 0, 0, 0], ["Mn", "1b", 0.4921, 0.5, 0.4935], ["Sb", "1a", 0.1906, 0, 0.6275], ["Sb", "1a", 0.7976, 0, 0.3691], ["Sb", "1b", 0.7086, 0.5, 0.8543], ["Te", "1b", 0.3039, 0.5, 0.1232]], "relaxed_in": "r²SCAN", "starting_structure": "a calculated one from the Open Quantum Materials Database", "slab": {"atoms": 36, "thickness_A": 13.0, "surface_cell": {"a": 3.99, "b": 17.57, "gamma": 90.0}}}, "ground_state": {"method": "r²SCAN", "program": "dft", "energy_above_hull_meV_per_atom": 105, "magnetic_order": "antiferromagnetic", "kind_of_order_is_decided_in_this_method": false}, "notes_on_the_results": {"notes": ["Relaxing forms new Sb–Sb bonds of 2.99 Å in place of severed ones.", "It moves Sb atoms by up to 1.6 Å, so the values are of a face that has rearranged, and may no longer end as it was cut.", "Another cut of this face gives 0.73 J/m², as the mean of its two sides.", "The remaining notes are on the crystal's structure and ground state.", "The magnetic order is undecided, since the lowest states are too close to rank with confidence."]}, "run_times": {"this_property": ["The learned potential PET-OMat, first guess at the structure, which DFT may not use (12 atoms): 10 s on 4 vCPUs (AMD EPYC).", "The learned potential PET-OMat, screening and relaxations of candidate slabs, 4 runs (at most 96 atoms): from 49 s (1 face) to 5.0 min (13 faces) on 16 vCPUs (AMD EPYC), summing to 8.9 min.", "r²SCAN relaxation in a fixed cell, 4 runs (spin-polarised, cell with vacuum): from 2.0 min (24 atoms, 40 k-points, 6 steps) to 8.6 min (36 atoms, 30 k-points, 8 steps) on 16 vCPUs, summing to 17 min.", "r²SCAN single point, 7 runs (spin-polarised): from 44 s (24 atoms, 70 k-points, cell with vacuum) to 4.2 min (36 atoms, 56 k-points, cell with vacuum) on 16 vCPUs, summing to 13 min.", "Together these used 10 vCPU-hours.", "These runs were for 4 cuts of its faces together."]}}